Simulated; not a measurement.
{"formula": "C24H26Br2Si2", "space_group": "P-1", "property": "spin–orbit splittings at the band edges", "method": {"name": "r²SCAN with spin–orbit coupling", "program": "dft", "known_error": "In our tests on 11 semiconductors with no atom heavier than tellurium, r²SCAN's split-off energies were typically 5% under the measured ones (in Carrier and Wei, arXiv:cond-mat/0403409), while its gaps are usually too narrow, and its spin splittings have had only one test against measurement (Sakano et al., arXiv:1205.3005)."}, "notes": ["The bands, and so the gap, were made self-consistent with spin–orbit coupling, with no atom moved.", "The crystal has an inversion, which with time reversal keeps every level twofold, so no band's spins are split.", "Coordinates of k are in the reciprocal axes of the conventional cell.", "The remaining notes are on the crystal's structure and ground state.", "In a crystal of molecules, the gap in r²SCAN+rVV10 was typically 35 to 45% narrower than by G₀W₀ in our tests."], "structure": {"cell": {"a": 7.406, "b": 8.981, "c": 9.814, "alpha": 112.52, "beta": 96.25, "gamma": 94.85}, "sites": [["Si", "2i", 0.224, 0.2969, 0.0328], ["C", "2i", 0.0398, 0.993, 0.438], ["C", "2i", 0.0486, 0.1054, 0.708], ["C", "2i", 0.069, 0.2648, 0.159], ["C", "2i", 0.1143, 0.1827, 0.8388], ["C", "2i", 0.2213, 0.0804, 0.4446], ["C", "2i", 0.2688, 0.5163, 0.063], ["C", "2i", 0.2773, 0.2423, 0.5428], ["C", "2i", 0.3391, 1.0005, 0.3465], ["C", "2i", 0.442, 0.213, 0.057], ["C", "2i", 0.4484, 0.3211, 0.5461], ["C", "2i", 0.4353, 0.7639, 0.5481], ["C", "2i", 0.4883, 0.9237, 0.6492], ["H", "2i", 0.0347, 0.1357, 0.1354], ["H", "2i", 0.059, 0.6852, 0.8508], ["H", "2i", 0.1356, 0.325, 0.2752], ["H", "2i", 0.1434, 0.5731, 0.0752], ["H", "2i", 0.1858, 0.309, 0.6153], ["H", "2i", 0.2955, 0.8758, 0.2678], ["H", "2i", 0.3251, 0.5288, 0.9691], ["H", "2i", 0.3675, 0.5849, 0.1641], ["H", "2i", 0.4098, 0.0899, 0.0517], ["H", "2i", 0.3954, 0.9877, 0.7219], ["H", "2i", 0.5247, 0.2856, 0.1658], ["H", "2i", 0.4895, 0.4477, 0.6199], ["H", "2i", 0.4739, 0.7919, 0.029], ["Br", "2i", 0.198, 0.6597, 0.5404]], "relaxed_in": "r²SCAN+rVV10", "starting_structure": "a measured one from the Crystallography Open Database"}, "values": {"r²SCAN_gap_without_the_coupling_eV": 2.32, "r²SCAN_gap_with_the_coupling_eV": 2.32, "valence_top_at": "zone-boundary point k = (0.5, 0.5, −0.5)", "conduction_bottom_at": "zone-boundary point k = (0, 0.5, −0.5)", "valence_spin_splitting_meV": 0, "valence_spin_splitting_coefficient_α_eV_Å": 0, "conduction_spin_splitting_meV": 0, "conduction_spin_splitting_coefficient_α_eV_Å": 0}, "ground_state": {"method": "r²SCAN+rVV10", "program": "dft", "energy_above_hull_meV_per_atom": 214, "magnetic_order": "none"}, "notes_on_the_results": {"notes": ["Without the coupling, neither edge is a threefold level that lies clear of the other bands, so no split-off energy is given."]}, "run_times": {"this_property": ["r²SCAN single point, 2 runs (54 atoms): 11 s (18 k-points) and 14 s (80 k-points) on 16 vCPUs.", "r²SCAN single point with band energies, 2 runs (54 atoms, 18 k-points): 9 s (bands at 30 k-points) and 16 s (bands at 77 k-points) on 16 vCPUs.", "r²SCAN+SOC single point with band energies (54 atoms, 18 k-points, with a search for the band edges over many further k-points): 18 s on 16 vCPUs (AMD EPYC).", "Together these used 18 vCPU-minutes."]}}